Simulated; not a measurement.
{"formula": "Mg4TiN4", "space_group": "P-1", "property": "point defect", "of": {"defect": "Li on Mg's site", "site": ["Mg", "2i", 0.242, 0.9793, 0.0867]}, "method": {"name": "HSE06 supercell at one k-point, with the atoms held where r²SCAN left them after a search in PBEsol, and corrected for its size", "program": "VASP 6.6.1, with our DFT code for the band gap and the permittivities, and pydefect 0.10.1 for the correction", "known_error": "Only two deep acceptors' levels were checked, which were 0.06 and 0.13 eV deeper than measured; it binds localised holes less deeply than our study in r²SCAN, by up to 2 eV in the widest gaps."}, "notes": ["Only the nearest neighbours are listed, so longer bonds may be left out.", "The remaining notes are on the crystal's structure and ground state.", "The gap in r²SCAN is typically 20 to 30% too narrow, by our tests."], "caution": "Some of these results are doubtful; see the notes after them.", "structure": {"cell": {"a": 5.424, "b": 5.443, "c": 8.218, "alpha": 70.68, "beta": 83.59, "gamma": 68.87}, "sites": [["Mg", "2i", 0.2267, 0.3235, 0.2957], ["Mg", "2i", 0.2366, 0.5549, 0.9259], ["Mg", "2i", 0.242, 0.9793, 0.0867], ["Mg", "2i", 0.2548, 0.7401, 0.5028], ["Ti", "2i", 0.2222, 0.1072, 0.7301], ["N", "2i", 0.0063, 0.9148, 0.696], ["N", "2i", 0.01, 0.309, 0.8792], ["N", "2i", 0.3404, 0.3196, 0.5267], ["N", "2i", 0.4929, 0.8088, 0.8915]], "relaxed_in": "r²SCAN", "starting_structure": "a calculated one from the Materials Project"}, "values": {"host_band_gap_eV": 2.78, "stable_charges": [0, -1], "further_charges_may_be_stable": true, "transition_levels": [{"charges": "0/-1", "above_valence_band_eV": 0.64, "below_conduction_band_eV": 2.14}]}, "ground_state": {"method": "r²SCAN", "program": "our DFT code", "energy_above_hull_meV_per_atom": 34, "magnetic_order": "none"}, "notes_on_the_results": {"notes": ["Charges from +1 to −1 were calculated, in a supercell of 72 atoms whose images lie 10.2 Å apart. There, at one mean-value k-point, away from Γ, VASP relaxed twelve defect structures with PBEsol, and then, with r²SCAN, the best at each charge that the defect held. A relaxation stops, often at its first step in the second functional, once it is predicted to gain under 4 meV more in the first or 8 meV in the second, and that gain is counted. One that runs out of steps may have up to 50 meV left. The size correction (after Kumagai and Oba) uses a static permittivity of 11.7 to 13.0 by axis. Of three sites it is on the one that is lowest at a charge of −1, by 0.11 and 0.39 eV in PBEsol. Its other charges were started only there, and on another site its levels may differ. Of the four sites that Mg has, only three were calculated.", "VASP then ran HSE06 on two of the defect's structures and on the perfect cell, with the atoms held. Those are the states that were stable in r²SCAN or might become so, and the hybrid hasn't tested any other charge. The valence-band top is the perfect cell's highest level, moved by r²SCAN's step from its k-point to the true top, and the gap of 2.8 eV is HSE06's by our DFT code.", "As the Fermi level rises through the gap, the defect's charge goes from 0 to −1. (0/−1) lies 0.64 eV above the valence-band top and 2.14 eV below the conduction-band bottom. No positive state was found to be stable in the gap (but no starting structure put a second hole into the first one's distortion).", "Counting from the valence-band top, the study from r²SCAN's energies, in the same gap, has (0/−1) at 0.75 eV. That study's energy at a charge of 0 isn't plain r²SCAN's, whose self-interaction tends to spread a carrier. The trapped hole's energy is taken from its orbital, as calculated in the same structure without that carrier.", "At a charge of −1, it has 5 N at 2.10 to 2.49 Å, where Mg had 5 N at 2.13 to 2.36 Å. At a charge of 0, with one unpaired electron and 78% of the atoms' spin on two N, it has 4 N at 2.10 to 2.31 Å, where Mg had 5 N at 2.13 to 2.36 Å (of which 1 N is now 2.56 Å away).", "With self-interaction taken out, the study in r²SCAN traps a hole 0.75 eV from the valence-band top, at a charge of 0. Methods can differ by half an eV or more on such a carrier, even on one structure.", "HSE06 often makes so wide a gap too narrow, by a few tenths of an eV or, in the widest, by over 2 eV, so levels may lie further from one edge or both than is given, and one just inside the true gap may be missed."]}, "run_times": {"this_property": ["Our DFT code, r²SCAN single point (18 atoms, 60 k-points): 14 s on 4 vCPUs (Intel Xeon 6975P-C).", "Our DFT code, HSE06 single point with band energies (18 atoms, 60 k-points, bands at 1 k-point): 93 s on 16 vCPUs (Intel Xeon).", "Our DFT code, r²SCAN single point with band energies (18 atoms, 120 k-points, bands at 4 k-points): 26 s on 4 vCPUs (Intel Xeon Platinum 8488C).", "Our DFT code, r²SCAN DFPT Γ-point phonons, permittivity and Born charges with their ground state (18 atoms, 75 k-points, further k-points of its own for the field's response): 61 s on 16 vCPUs (AMD EPYC).", "pydefect, finite-size charge corrections, 17 runs: 2 to 4 s each on 4 vCPUs (AMD EPYC), summing to 51 s.", "Its runs, timed or not, include those on the perfect crystal, and the semilocal search for the defect's structures."]}}